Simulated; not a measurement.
{"formula": "YSiBO5", "space_group": "P3_121", "property": "electric field gradients and quadrupole couplings", "method": {"name": "r²SCAN", "program": "dft", "known_error": "In our tests on 74 crystals, 83 quadrupole couplings of various elements lay typically 10% from the measured ones, and within 25% four times in five, though small ones can be far off."}, "notes": ["The gradients are for atoms at rest. Vzz is the tensor's principal value of largest size. A coupling is the size of eQVzz/h, for the isotope's tabulated quadrupole moment Q (Stone, IAEA, INDC(NDS)-0833, 2021). A site's number counts its element's sites in the structure's order.", "The remaining notes are on the crystal's structure and ground state.", "The gap in r²SCAN is typically 20 to 30% too narrow, by our tests."], "caution": "Some of these results are doubtful; see the notes after them.", "structure": {"cell": {"a": 6.58, "c": 6.678}, "sites": [["Y", "3a", 0.4132, 0, "1/3"], ["Si", "3b", 0.4313, 0, "5/6"], ["B", "3a", 0.8901, 0, "1/3"], ["O", "3b", 0.9547, 0, "5/6"], ["O", "6c", 0.1377, 0.619, 0.3402], ["O", "6c", 0.1616, 0.3567, 0.0312]], "relaxed_in": "r²SCAN", "starting_structure": "a guess, made by putting other elements into another crystal's structure, and relaxing or resizing it with learned potentials"}, "values": {"sites": {"Y": {"Vzz_1e21_V_per_m2": -15.9, "asymmetry": 0.35}, "Si": {"Vzz_1e21_V_per_m2": -4.0, "asymmetry": 0.9}, "B": {"Vzz_1e21_V_per_m2": 0.69, "asymmetry": 0.64, "Vzz_axis": "at right angles to c", "isotope": "11B", "quadrupole_coupling_size_MHz": 0.675, "highest_NQR_line_MHz": 0.36}, "O1": {"Vzz_1e21_V_per_m2": 8.78, "asymmetry": 0.65, "isotope": "17O", "quadrupole_coupling_size_MHz": 5.43, "highest_NQR_line_MHz": 1.52}, "O2": {"Vzz_1e21_V_per_m2": 4.37, "asymmetry": 0.35, "isotope": "17O", "quadrupole_coupling_size_MHz": 2.7, "highest_NQR_line_MHz": 0.792}, "O3": {"Vzz_1e21_V_per_m2": 7.2, "asymmetry": 0.58, "isotope": "17O", "quadrupole_coupling_size_MHz": 4.46, "highest_NQR_line_MHz": 1.26}}}, "ground_state": {"method": "r²SCAN", "program": "dft", "energy_above_hull_meV_per_atom": 35, "magnetic_order": "none"}, "notes_on_the_results": {"notes": ["By Löwdin's projections, B's p orbital along the axis of Vzz holds 0.57 electrons, and the two across it 0.60 each on average. These counts move charge from anions to cations, so they compare only between sites with like neighbours, and to about 0.03 electron. In our tests an imbalance of under 0.2 electron followed the gradient poorly.", "Where the asymmetry is near 1, Vzz's sign and axis say little.", "The remaining notes are on the crystal's structure and ground state.", "Another structure of this formula, one built by analogy with a form of NdSiBO₅, in space group P3_1, lies 17 meV per atom below the crystal."]}, "run_times": {"this_property": ["r²SCAN single point with electric field gradients (24 atoms, 180 k-points): 21 s on 4 vCPUs (AMD EPYC).", "r²SCAN single point (24 atoms, 180 k-points): 27 s on 4 vCPUs (AMD EPYC).", "Together these used 3.2 vCPU-minutes."]}}